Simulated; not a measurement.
{"formula": "Li3VO4·8H2O", "space_group": "P1", "property": "spin–orbit splittings at the band edges", "method": {"name": "r²SCAN with spin–orbit coupling", "program": "dft", "known_error": "In our tests on 11 semiconductors with no atom heavier than tellurium, r²SCAN's split-off energies were typically 5% under the measured ones (in Carrier and Wei, arXiv:cond-mat/0403409), while its gaps are usually too narrow, and its spin splittings have had only one test against measurement (Sakano et al., arXiv:1205.3005)."}, "notes": ["The bands, and so the gap, were made self-consistent with spin–orbit coupling, with no atom moved.", "Coordinates of k are in the reciprocal axes of the conventional cell.", "The remaining notes are on the crystal's structure and ground state.", "In a chromate or an alkali metal's vanadate, the gap in r²SCAN+rVV10 can be too wide, as four were by 15 to 23% in our tests."], "values": {"r²SCAN_gap_without_the_coupling_eV": 4.51, "r²SCAN_gap_with_the_coupling_eV": 4.51, "valence_top_at": "zone-boundary point k = (0.5, 0.5, 0)", "conduction_bottom_at": "zone-boundary point k = (0.5, 0.5, 0.5)", "valence_spin_splitting_meV": 0, "valence_spin_splitting_coefficient_α_eV_Å": "under 0.05", "conduction_spin_splitting_meV": 0, "conduction_spin_splitting_coefficient_α_eV_Å": "under 0.05"}, "structure": {"cell": {"a": 5.859, "b": 6.448, "c": 7.229, "alpha": 88.92, "beta": 89.54, "gamma": 88.95}, "sites": [["Li", "1a", 0, 0, 0], ["Li", "1a", 0.0929, 0.6165, 0.4833], ["Li", "1a", 0.5005, 0.1096, 0.7679], ["V", "1a", 0.5861, 0.4913, 0.2692], ["O", "1a", 0.0109, 0.4978, 0.7251], ["O", "1a", 0.0135, 0.911, 0.4967], ["O", "1a", 0.0862, 0.1641, 0.2063], ["O", "1a", 0.0871, 0.7135, 0.0332], ["O", "1a", 0.166, 0.1067, 0.7874], ["O", "1a", 0.4223, 0.5956, 0.4433], ["O", "1a", 0.523, 0.6169, 0.0643], ["O", "1a", 0.523, 0.2338, 0.25], ["O", "1a", 0.5633, 0.9733, 0.5354], ["O", "1a", 0.5668, 0.4042, 0.7547], ["O", "1a", 0.6655, -0.0041, 0.9816], ["O", "1a", 0.8719, 0.5117, 0.3106], ["H", "1a", 0.0373, 0.5794, 0.8374], ["H", "1a", 0.0469, 0.9996, 0.3866], ["H", "1a", 0.1147, 0.0334, 0.6757], ["H", "1a", 0.1188, 0.2533, 0.7661], ["H", "1a", 0.2513, 0.1968, 0.2172], ["H", "1a", 0.2521, 0.6789, 0.0523], ["H", "1a", 0.4992, 0.482, 0.6482], ["H", "1a", 0.4997, 0.8379, 0.5005], ["H", "1a", 0.538, 0.486, 0.8683], ["H", "1a", 0.541, 0.0693, 0.4269], ["H", "1a", 0.6115, 0.0846, 0.086], ["H", "1a", 0.6153, 0.8529, 0.0143], ["H", "1a", 0.8461, 0.9268, 0.5139], ["H", "1a", 0.8467, 0.4645, 0.73], ["H", "1a", 1.0018, 0.2916, 0.2442], ["H", "1a", 1.0032, 0.6399, 0.1337]], "relaxed_in": "r²SCAN+rVV10", "starting_structure": "a calculated one from the Materials Project"}, "ground_state": {"method": "r²SCAN+rVV10", "program": "dft", "energy_above_hull_meV_per_atom": 0, "magnetic_order": "none"}, "notes_on_the_results": {"notes": ["Without the coupling, the valence edge at the zone-boundary point k = (0.5, 0.5, 0) has three levels within 147 meV. With it, the second pair of levels there lies 68 meV lower than the first, and the third 147 meV lower. The closest fit to one threefold level has a split-off energy of 14 meV. That doesn't count as a value, since unrelated levels can fit so small an energy by chance.", "Without the coupling, the conduction edge isn't a threefold level that lies clear of the other bands, so it gets no split-off energy.", "Spins at the valence edge: the band's two branches lie within 1 meV of each other. Near the zone-boundary point k = (0.5, 0.5, 0) they have no splitting that is linear in k, or one with a coefficient under 0.05 eV Å. The fit gives about 0.023, which is too small to be resolved here.", "Spins at the conduction edge: the band's two branches lie within 1 meV of each other. Near the zone-boundary point k = (0.5, 0.5, 0.5) they have no splitting that is linear in k, or one with a coefficient under 0.05 eV Å. The fit gives about 0.007, which is too small to be resolved here."]}, "run_times": {"this_property": ["r²SCAN single point, 2 runs (32 atoms): 8 s (36 k-points) and 16 s (144 k-points) on 16 vCPUs (AMD EPYC).", "r²SCAN single point with band energies, 2 runs (32 atoms, 36 k-points): 16 s (bands at 129 k-points) and 20 s (bands at 68 k-points) on 16 vCPUs.", "r²SCAN+SOC single point with band energies (32 atoms, 36 k-points, with a search for the band edges over many further k-points): 56 s on 16 vCPUs (AMD EPYC).", "Together these used 31 vCPU-minutes."]}}